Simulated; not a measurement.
{"material": "AlN with Mg on 25% of the cation sites and Zr on 25% of the cation sites, with the dopants in quasi-random arrangement 4, stress-free", "series": ["AlN with 12 Mg on cation sites and 12 Zr on cation sites, in a cell of 48 formula units, stress-free: the dopants' arrangement changes", "AlN with n Mg on cation sites and n Zr on cation sites, in a cell of 48 formula units, with the dopants in quasi-random arrangement 4, stress-free: the number n changes"], "method": "Plane-wave PAW DFT in our DFT code, with static nuclei, in a neutral periodic cell of 48 formula units, Al24Mg12Zr12N48. Structures were searched with the learned potential PET-MAD, which also proposed the steps, and relaxed on r²SCAN+rVV10's forces at the k-point (¼, ¼, ¼). Values in r²SCAN, PBEsol and LDA are each relaxed again in that functional, on its own lattice, and HSE06's are single points on the r²SCAN+rVV10 structures. Energies, gaps and charges are taken on four k-points that include Γ, after a search for lower electronic states, which also tries spin in the main method, and in the others if the gap is narrow. A gap is between the last filled and the first empty level there, a defect's included. The smooth cutoff is centred at 570 eV, or 510 eV in HSE06. The cell's size and c/a are free, and it keeps its hexagonal shape. The cations are in one fixed quasi-random arrangement. Coordinations are Hoppe's effective ones, with their weighted bond lengths. The dopants' and vacancies' sites aren't searched again in the reversed state, so it can differ in energy. Uniform reversal is a climbing elastic band on which the columns of atoms along c are held in step. The atoms are otherwise free. A barrier is its top over the starting state. That top wasn't tested for a second unstable direction, so a lower way may lie beside it. The polarisation is half the charge that a reversal moves along c, by Berry phases. Those phases, and the images' and the reversed state's energies, are at (¼, ¼, ¼). The steepest slope is the field along c at which the band's own path would run downhill throughout. Nothing is relaxed in a field, so it only estimates the intrinsic coercive field. Real films switch by nuclei and moving walls, at lower fields. The free path holds no atoms, and its barrier depends on the cell's size. It was searched with PET-MAD, on which its way between the saddles rests. The other methods have only the saddle that is highest in the main one.", "known_errors": ["The checks against measurements give mean differences, for r²SCAN+rVV10 unless another method is named. Our marks were set beforehand. A value's is in brackets, and changes between compositions or stresses have to be within 50% of their size, with 80% going the right way.", "The polarisation, against the remanent one of AlScN, AlBN, AlYN, AlGdN, GaScN and ZnMgO films: 7% off on 15 values (mark 10%); the changes are 37% off; 6 of 6 go the right way. This met our marks.", "The steepest slope of a uniform reversal's energy against its polarisation, in stress-free cells, against alloy films' coercive fields: 4.0 times as large on 9 values (mark 50%). This missed our marks. In clamped AlScN it's 6 times. Films switch by nuclei and moving walls.", "That slope's relative changes, against those of coercive fields: the changes are 39% off; 12 of 14 go the right way. This met our marks.", "Barriers have no measured values. Other dopants weren't checked, nor the effects of vacancies.", "VASP's r²SCAN+rVV10 differs by 1% on 6 barriers (of 228 meV per formula unit on average).", "In undoped crystals, on 24 barriers (of 409 meV per formula unit on average), the differences from the RPA are 3% for r²SCAN+rVV10, 4% for r²SCAN, 8% for PBEsol, 4% for LDA and 2% for HSE06.", "The free path is searched twice, the second time harder, and the lower sound one is kept. ", "Our DFT code warns that the Berry phases' mesh is coarse, but 2×2×4 k-points changed 7 polarisations by 0.2% at most.", "Another quasi-random arrangement of the dopants changed 12 uniform barriers by 4% on average, and 19 meV per formula unit at most."], "starting_state": {"r²SCAN+rVV10": {"a_A": 3.321, "c_A": 5.038, "c_over_a": 1.517, "mean_u": 0.3977, "least_and_most_buckling_of_a_column_A": [0.37, 0.66], "volume_per_cation_site_A3": 24.06, "by_element": {"Al": {"coordination": 3.9, "bond_A": 1.908, "bader_charge_e": 2.49}, "Zr": {"coordination": 4.0, "bond_A": 2.069, "bader_charge_e": 2.28}, "Mg": {"coordination": 3.9, "bond_A": 2.078, "bader_charge_e": 1.7}, "N": {"coordination": 3.8, "bond_A": 1.975, "bader_charge_e": -2.24}}}, "gap_eV": {"r²SCAN+rVV10": 1.86, "HSE06": 2.63}}, "uniform_reversal": {"by the layered hexagonal structure": {"motion": "Each buckled layer flattens, and buckles the other way.", "barrier_meV_per_formula_unit": {"r²SCAN+rVV10": 52.6, "r²SCAN": 61.2, "PBEsol": 28.4, "LDA": 23.5, "HSE06": 49.5}, "polarisation_uC_per_cm2": {"r²SCAN+rVV10": 101.8, "r²SCAN": 103.1, "PBEsol": 98.3, "LDA": 97.4}, "steepest_slope_as_a_field_there_and_back_MV_per_cm": {"r²SCAN+rVV10": [8.5, 8.7], "r²SCAN": [9.3, 9.6], "PBEsol": [5.5, 5.6], "LDA": [4.9, 5.1]}, "reversed_state's_energy_meV_per_formula_unit": {"r²SCAN+rVV10": -0.1, "r²SCAN": 0.1, "PBEsol": -0.2, "LDA": -0.8}, "r²SCAN+rVV10": {"anions'_mean_travel_against_the_cations_A": 1.017, "effective_charge_of_an_anion_over_that_travel_e": -3.01, "images": {"charge_switched_uC_per_cm2": [0.0, 7.6, 17.0, 29.4, 46.3, 68.5, 100.4, 135.6, 156.7, 173.6, 186.1, 195.7, 203.5], "energy_meV_per_formula_unit": [0.0, 4.5, 15.7, 30.8, 45.0, 50.8, 47.9, 52.0, 46.5, 32.0, 16.3, 4.5, -0.1], "largest_force_left_eV_per_A": 0.06}}, "top": {"r²SCAN+rVV10": {"a_A": 3.46, "c_A": 4.459, "c_over_a": 1.289, "mean_u": 0.5302, "least_and_most_buckling_of_a_column_A": [-0.18, -0.08], "volume_per_cation_site_A3": 23.11, "by_element": {"Al": {"coordination": 4.1, "bond_A": 1.952, "bader_charge_e": 2.5}, "Zr": {"coordination": 4.6, "bond_A": 2.104, "bader_charge_e": 2.29}, "Mg": {"coordination": 4.5, "bond_A": 2.112, "bader_charge_e": 1.7}, "N": {"coordination": 4.2, "bond_A": 2.021, "bader_charge_e": -2.25}}}, "gap_eV": {"r²SCAN+rVV10": 0.92, "HSE06": 1.6}}}}, "lowest_free_path_found": {"search": "PET-MAD relaxed 10 paths, towards 1 reversed state. The one that was kept, by its r²SCAN+rVV10 top, began as the route by the layered hexagonal structure, taken as a moving front. It has 4 high summits in PET-MAD, of which r²SCAN+rVV10 refined 1.", "barrier_meV_per_formula_unit": {"r²SCAN+rVV10": 41.4, "r²SCAN": 49.6, "PBEsol": 15.5, "HSE06": 37.8}, "r²SCAN+rVV10": {"barrier_eV_per_cell": 1.99, "barrier_over_the_lowest_uniform_one": 0.79, "columns_at_the_top": {"under a fifth of the way": 0, "on their way": 24, "over four fifths of the way": 0}}, "top": {"r²SCAN+rVV10": {"a_A": 3.469, "c_A": 4.43, "c_over_a": 1.277, "mean_u": 0.4975, "least_and_most_buckling_of_a_column_A": [-0.23, 0.24], "volume_per_cation_site_A3": 23.08, "by_element": {"Al": {"coordination": 4.2, "bond_A": 1.955, "bader_charge_e": 2.5}, "Zr": {"coordination": 4.7, "bond_A": 2.113, "bader_charge_e": 2.3}, "Mg": {"coordination": 4.6, "bond_A": 2.125, "bader_charge_e": 1.71}, "N": {"coordination": 4.3, "bond_A": 2.027, "bader_charge_e": -2.25}}}, "gap_eV": {"r²SCAN+rVV10": 0.9, "HSE06": 1.59}}}, "changes": {"from": "AlN with Mg on 25% of the cation sites and Zr on 25% of the cation sites, stress-free", "the barrier to uniform reversal by the layered hexagonal structure, in meV per formula unit": {"r²SCAN+rVV10": 6.1, "r²SCAN": 6.7, "PBEsol": 5.1, "LDA": 4.6, "HSE06": 6.0, "methods_agree_on_the_sign": "yes"}, "the barrier on the lowest free path found, in meV per formula unit": {"r²SCAN+rVV10": 3.1, "r²SCAN": 3.5, "HSE06": 2.4, "methods_agree_on_the_sign": "yes among these, but there is no value in PBEsol and LDA", "note": "The other case's record lists a doubt on this."}, "the polarisation that reverses by the layered hexagonal structure, in μC/cm²": {"r²SCAN+rVV10": 2.6, "r²SCAN": 2.7, "PBEsol": 3.0, "LDA": 3.2, "methods_agree_on_the_sign": "yes"}}, "r²SCAN+rVV10_structure_at_the_top_by_the_layered_hexagonal_structure": {"cell_A": [[10.379, 0.0, 0.0], [0.0, 11.985, 0.0], [0.0, 0.0, 8.918]], "fractional_positions": {"Al": "0.9981 0.9949 0.9512; 0.0058 0.1589 0.2405; 0.1619 0.4249 0.2227; 0.9997 0.9961 0.4776; 0.0021 0.1596 0.6920; 0.1585 0.7527 0.9587; 0.0087 0.6731 0.2236; 0.1619 0.9096 0.2144; 0.9981 0.6748 0.7055; 0.1574 0.9114 0.7164; 0.4875 0.2600 0.4533; 0.3282 0.1636 0.7080; 0.5078 0.7466 0.9763; 0.3274 0.6785 0.2277; 0.3342 0.5065 0.4514; 0.5039 0.7361 0.4522; 0.4987 0.8989 0.7265; 0.6696 0.9878 0.9576; 0.8367 0.2455 0.4656; 0.8385 0.4258 0.7020; 0.8374 0.7472 0.9533; 0.8341 0.7438 0.4759; 0.6697 0.6756 0.7212; 0.8409 0.9093 0.7155", "Zr": "0.1636 0.2480 0.9800; 0.1621 0.4217 0.7063; 0.3319 0.9933 0.9703; 0.3284 0.9941 0.4656; 0.5037 0.4247 0.7207; 0.3324 0.5163 0.9880; 0.8433 0.2453 0.9670; 0.6594 0.1608 0.2177; 0.8421 0.4213 0.2327; 0.6631 0.9826 0.4780; 0.6589 0.1658 0.7183; 0.8454 0.9094 0.2147", "Mg": "0.1654 0.2538 0.4602; 0.9976 0.5158 0.9680; 0.0029 0.5108 0.4671; 0.1646 0.7480 0.4744; 0.4922 0.2566 0.9822; 0.3260 0.1674 0.2276; 0.5040 0.4259 0.2173; 0.4953 0.9023 0.2096; 0.3338 0.6793 0.7061; 0.6774 0.5096 0.9710; 0.6723 0.6692 0.2106; 0.6684 0.5092 0.4673", "N": "0.0144 0.9999 0.2405; 0.1494 0.2584 0.2292; 0.9878 0.1554 0.4768; 0.1783 0.4247 0.4785; 0.9952 0.0007 0.7264; 0.1600 0.2366 0.7294; 0.0024 0.1461 0.9936; 0.1648 0.4188 0.9865; 0.0118 0.5139 0.2310; 0.1646 0.7564 0.2294; 0.9900 0.6752 0.4843; 0.1548 0.9234 0.4945; 0.9920 0.5109 0.7285; 0.1544 0.7572 0.7358; 0.9986 0.6840 0.9849; 0.1508 0.9149 0.9741; 0.3208 0.9890 0.2289; 0.4972 0.2510 0.2368; 0.3416 0.1676 0.4876; 0.4859 0.4152 0.4828; 0.3319 0.9959 0.7297; 0.4863 0.2451 0.7316; 0.3315 0.1620 0.9793; 0.4999 0.4264 0.9757; 0.3194 0.5097 0.2281; 0.4941 0.7394 0.2229; 0.3444 0.6626 0.4692; 0.4946 0.8961 0.4972; 0.3299 0.5078 0.7348; 0.5090 0.7485 0.7459; 0.3286 0.6898 0.9925; 0.5125 0.9135 0.9699; 0.6641 0.9888 0.2371; 0.8410 0.2346 0.2359; 0.6634 0.1667 0.4810; 0.8408 0.3997 0.4817; 0.6682 0.9882 0.7267; 0.8424 0.2468 0.7257; 0.6673 0.1498 0.9778; 0.8427 0.4089 0.9814; 0.6783 0.5015 0.2334; 0.8484 0.7477 0.2378; 0.6692 0.6834 0.4957; 0.8434 0.9109 0.4878; 0.6821 0.5062 0.7251; 0.8378 0.7548 0.7295; 0.6762 0.6815 0.9695; 0.8353 0.9181 0.9720"}}, "run_times": ["one route's r²SCAN+rVV10 relaxations and elastic bands in our DFT code, with starts and steps from PET-MAD (96 atoms): 684 s on 8 vCPUs (AMD EPYC 9755).", "a search for paths with PET-MAD, and its r²SCAN+rVV10 saddles in our DFT code, 2 runs (96 atoms): 2,624 to 5,465 s each on 16 vCPUs (AMD EPYC 9755, Intel Xeon 6975P-C).", "r²SCAN+rVV10 single points in our DFT code, with a search for lower electronic states and Bader charges (96 atoms): 998 s on 8 vCPUs (AMD EPYC 9755).", "the phases, bands and saddle relaxed again in r²SCAN, in our DFT code, with steps from PET-MAD (96 atoms): 514 s on 8 vCPUs (AMD EPYC 9755).", "r²SCAN single points in our DFT code, with a search for lower electronic states (96 atoms): 356 s on 8 vCPUs (AMD EPYC 9755).", "the phases, bands and saddle relaxed again in PBEsol, in our DFT code, with steps from PET-MAD (96 atoms): 506 s on 8 vCPUs (AMD EPYC 9755).", "PBEsol single points in our DFT code, with a search for lower electronic states (96 atoms): 587 s on 8 vCPUs (AMD EPYC 9755).", "the phases, bands and saddle relaxed again in LDA, in our DFT code, with steps from PET-MAD (96 atoms): 514 s on 8 vCPUs (AMD EPYC 9755).", "LDA single points in our DFT code, with a search for lower electronic states (96 atoms): 382 s on 8 vCPUs (AMD EPYC 9755).", "HSE06 single points in our DFT code, with a search for lower electronic states (96 atoms): 119 s on one H100.", "r²SCAN+rVV10 single points in our DFT code, with a search for lower electronic states and Berry phases (96 atoms): 648 s on 8 vCPUs (AMD EPYC 9755).", "r²SCAN single points in our DFT code, with a search for lower electronic states and Berry phases (96 atoms): 451 s on 8 vCPUs (AMD EPYC 9755).", "PBEsol single points in our DFT code, with a search for lower electronic states and Berry phases (96 atoms): 117 s on 8 vCPUs (AMD EPYC 9755).", "LDA single points in our DFT code, with a search for lower electronic states and Berry phases (96 atoms): 161 s on 8 vCPUs (AMD EPYC 9755)."]}